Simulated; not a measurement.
{"formula": "KClO3", "space_group": "Pnma", "property": "Bader charges", "method": {"name": "r²SCAN, with Bader's analysis of the density", "program": "our DFT code", "known_error": "In our tests on over 100 crystals, our DFT code's and VASP's mean charges of an element differed by 0.01 e in the median, and by about 0.3 e at most, in perchlorates, where our DFT code's match a calculation with all the electrons."}, "notes": ["A Bader charge is not an oxidation state: in a salt it's usually smaller, and in an alloy it also counts how the atoms share the space.", "Our own script averages the atoms' charges, and gives any maximum of the density on a bond between two like atoms of a non-metal or metalloid to those atoms.", "The remaining notes are on the crystal's structure and ground state.", "The gap in r²SCAN is typically 20 to 30% too narrow, by our tests."], "structure": {"cell": {"a": 13.143, "b": 5.571, "c": 4.654}, "sites": [["K", "4c", 0.1447, 0.25, 0.0177], ["Cl", "4c", 0.4129, 0.25, 0.9738], ["O", "4c", 0.4409, 0.25, 0.6631], ["O", "8d", 0.1527, 0.5351, 0.5212]], "relaxed_in": "r²SCAN", "starting_structure": "a calculated one from the Materials Project"}, "values": {"mean_charges_e": {"K": 0.9, "Cl": 2.17, "O": -1.02}, "mean_basin_volumes_Å3": {"K": 19.8, "Cl": 12.3, "O": 17.3}}, "ground_state": {"method": "r²SCAN", "program": "our DFT code", "energy_above_hull_meV_per_atom": 105, "magnetic_order": "none"}, "run_times": {"this_property": ["Our DFT code, r²SCAN single point with Bader charges (20 atoms, 120 k-points): 31 s on 4 vCPUs (AMD EPYC)."]}}